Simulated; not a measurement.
{"formula": "Mg(VO)4(PO4)4", "space_group": "P1", "property": "effective masses", "method": {"name": "r²SCAN+U without spin–orbit coupling or phonons, as the bare bands' conductivity masses, averaged over each edge's carriers at 300 K", "program": "The DFT code and BoltzTraP2 26.3.1"}, "notes": ["A carrier's mass is the harmonic mean over directions.", "The distance to the next band is the least at one k-point, among the states within 0.1 eV of the edge.", "A density-of-states mass is that of one band with both spins which would hold as many carriers.", "The moments are held in their order, which a real crystal may have lost at 300 K. Another order, even of nearly the same energy, can halve or double a heavy mass.", "Values are capped at 50 mₑ. A heavier mass is only rough, and the interpolation's noise can make it far too light.", "These masses can depend strongly on the U, and with the same U two codes differed by a quarter in one of our tests. Real carriers in such a crystal may hop as small polarons, which are left out.", "Coordinates of k are in the reciprocal axes of the conventional cell.", "The remaining notes are on the crystal's structure and ground state.", "r²SCAN+U can choose the wrong magnetic order, or give one to a crystal that really has none.", "A U can give moments to a compound with one d electron that really has none, as it does the metal SrVO₃, and VO₂, whose ions really pair."], "caution": "Some of these results are doubtful; see the notes after them.", "values": {"electron_mass_mₑ": 3.0, "electron_masses_by_direction_mₑ": {"along a": 1.0, "at 19° from the normal to the ac plane": "over 50", "normal to the ab plane": "over 50"}, "electron_density_of_states_mass_mₑ": 6.3, "effective_density_of_conduction_states_at_300_K_per_cm3": 3.9e+20, "conduction_bottom_at": "zone-boundary point k = (0, 0.5, 0.5)", "distance_to_the_next_conduction_band_of_its_spin_eV": 0.1, "distance_to_the_conduction_bottom_of_the_other_spin_eV": 0.02, "hole_mass_mₑ": 8.2, "hole_masses_by_direction_mₑ": {"along a": 2.7, "at 18° from the normal to the ac plane": "over 50", "normal to the ab plane": "over 50"}, "hole_density_of_states_mass_mₑ": 7.9, "effective_density_of_valence_states_at_300_K_per_cm3": 5.6e+20, "valence_top_at": "zone-boundary point k = (0.5, 0, 0.5)", "distance_to_the_next_valence_band_of_its_spin_eV": 0.42, "distance_to_the_valence_top_of_the_other_spin_eV": 1.46}, "structure": {"cell": {"a": 5.126, "b": 7.307, "c": 10.164, "alpha": 68.33, "beta": 78.78, "gamma": 69.69}, "sites": [["Mg", "1a", -0.0776, 0.0464, -0.0059], ["V", "1a", 0.2203, 0.5433, 0.1799], ["V", "1a", 0.2727, 0.3109, 0.9368], ["V", "1a", 0.3454, 0.0789, 0.6661], ["V", "1a", 0.8104, 0.7857, 0.4414], ["P", "1a", 0.5441, 0.858, 0.1683], ["P", "1a", 0.6922, 0.3714, 0.6622], ["P", "1a", 0.8605, 0.2553, 0.2349], ["P", "1a", 0.9611, 0.7848, 0.7329], ["O", "1a", 0.0525, 0.625, 0.3803], ["O", "1a", 0.1486, 0.8796, 0.7726], ["O", "1a", 0.0761, 0.3126, 0.2832], ["O", "1a", 0.2247, 0.1504, 0.868], ["O", "1a", 0.3118, 0.4974, 0.0292], ["O", "1a", 0.3073, 0.8091, 0.1296], ["O", "1a", 0.4473, 1.0139, 0.528], ["O", "1a", 0.4894, 0.3078, 0.608], ["O", "1a", 0.5298, 0.8176, 0.328], ["O", "1a", 0.5188, 0.0883, 0.0844], ["O", "1a", 0.6429, 0.3087, 0.8262], ["O", "1a", 0.5716, 0.3957, 0.2601], ["O", "1a", 0.6562, 0.9043, 0.7699], ["O", "1a", 0.6445, 0.6051, 0.5946], ["O", "1a", 0.841, 0.7527, 0.113], ["O", "1a", 0.8739, 0.0272, 0.3171], ["O", "1a", 0.9977, 0.8111, 0.5742], ["O", "1a", 0.9928, 0.2633, 0.6188], ["O", "1a", 0.9371, 0.2641, 0.0774], ["O", "1a", 1.0258, 0.5586, 0.8194]], "relaxed_in": "r²SCAN+U (U = 1 eV on V)", "starting_structure": "a calculated one from the Materials Project"}, "ground_state": {"method": "r²SCAN+U", "program": "dft", "energy_above_hull_meV_per_atom": 34, "magnetic_order": "ferromagnetic", "kind_of_order_is_decided_in_this_method": false}, "notes_on_the_results": {"notes": ["Electrons, whose edge lies at the zone-boundary point k = (0, 0.5, 0.5): 1.01 mₑ along a, 120 at 19° from the normal to the ac plane and 2200 normal to the ab plane, with a harmonic mean of 3.00. Their density-of-states mass, that of one band with both spins which would hold as many carriers as all their valleys do, is 6.25 mₑ. At the edge's own wavevector, the next band of its spin lies 0.18 eV higher. Among the states within 0.1 eV of the edge, that vertical distance falls to about 0.10 eV. The other spin's edge lies about 0.02 eV higher.", "Holes, whose edge lies at the zone-boundary point k = (0.5, 0, 0.5): 2.73 mₑ along a, 850 at 18° from the normal to the ac plane and 13000 normal to the ab plane, with a harmonic mean of 8.18. Their density-of-states mass, that of one band with both spins which would hold as many carriers as all their valleys do, is 7.95 mₑ. At the edge's own wavevector, the next band of its spin lies 0.53 eV lower. Among the states within 0.1 eV of the edge, that vertical distance falls to about 0.42 eV. The other spin's edge lies about 1.46 eV lower.", "The gap of these bands, 0.66 eV, is well under HSE06's, 2.12, but HSE06 can overstate the gaps of such compounds, so either may be the nearer.", "The remaining notes are on the crystal's structure and ground state.", "The crystal's relaxation moved far from the starting structure.", "The magnetic order is undecided, since the lowest states are too close to rank with confidence."], "on_the_method": {"known_error": "We have no test on magnets or on bands as narrow as its holes', whose masses depend strongly on the functional and the U, and whose real carriers often hop as small polarons."}}, "run_times": {"this_property": ["r²SCAN+U single point with band energies, 5 runs (29 atoms, 140 k-points, spin-polarised): from 87 s (bands at 86 k-points) to 3.1 min (bands at 320 k-points) on 16 vCPUs, summing to 12 min.", "BoltzTraP2, band interpolation and Boltzmann transport (29 atoms, 5 bands, 615 irreducible k-points): 8 s on 4 vCPUs (Intel Xeon).", "Together these used 3.2 vCPU-hours."]}}